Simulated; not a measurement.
{"formula": "Tb3WO6(BO3)", "space_group": "P6_3", "property": "electric field gradients and quadrupole couplings", "method": {"name": "r²SCAN", "program": "our DFT code", "known_error": "In our tests on 74 crystals, 83 quadrupole couplings of various elements lay typically 10% from the measured ones, and within 25% four times in five, though small ones can be far off."}, "notes": ["The gradients are for atoms at rest. Vzz is the tensor's principal value of largest size. A coupling is the size of eQVzz/h, for the isotope's tabulated quadrupole moment Q (Stone, IAEA, INDC(NDS)-0833, 2021). A site's number counts its element's sites in the structure's order.", "Spin–orbit coupling is left out, which can move the gradients at and beside W. In our tests it moved some heavy elements' by next to nothing, and Bi's in Bi₂Se₃ by over half.", "We haven't compared a gradient at W with measurement, so the known error doesn't cover it.", "Any hyperfine field from the 4f moments of Tb is left out.", "The remaining notes are on the crystal's structure and ground state.", "Tb is calculated as trivalent, with its 4f electrons held in the core, so their moment and levels are left out. Its PAW file is pslibrary's, regenerated with an added f projector that was set by agreement with VASP.", "Tb's filled 4f level can really lie above the anions' bands, and narrow the gap greatly.", "The gap in r²SCAN is usually too narrow, unless a real 4f level lies inside it.", "The ground state's values with spin–orbit coupling are our DFT code's without it, plus the changes that VASP finds in r²SCAN, since our DFT code can't add it with our PAW files that hold 4f electrons in the core."], "caution": "Some of these results are doubtful; see the notes after them.", "structure": {"cell": {"a": 8.478, "c": 5.363}, "sites": [["Tb", "6c", 0.0833, 0.358, 0], ["W", "2b", "1/3", "2/3", 0.458], ["B", "2a", 0, 0, 0.3368], ["O", "6c", 0.0523, 0.181, 0.3462], ["O", "6c", 0.1337, 0.619, 0.2245], ["O", "6c", 0.1977, 0.7315, 0.6653]], "relaxed_in": "r²SCAN", "starting_structure": "a calculated one from the Materials Project"}, "values": {"sites": {"Tb": {"Vzz_1e21_V_per_m2": null}, "W": {"Vzz_1e21_V_per_m2": -26.4, "asymmetry": 0.0}, "B": {"Vzz_1e21_V_per_m2": 2.75, "asymmetry": 0.0, "Vzz_axis": "along c", "isotope": "11B", "quadrupole_coupling_size_MHz": 2.7, "highest_NQR_line_MHz": 1.35}, "O1": {"Vzz_1e21_V_per_m2": -4.04, "asymmetry": 0.98, "isotope": "17O", "quadrupole_coupling_size_MHz": 2.5, "highest_NQR_line_MHz": 0.664}, "O2": {"Vzz_1e21_V_per_m2": -3.08, "asymmetry": 0.42, "isotope": "17O", "quadrupole_coupling_size_MHz": 1.91, "highest_NQR_line_MHz": 0.555}, "O3": {"Vzz_1e21_V_per_m2": -2.92, "asymmetry": 0.88, "isotope": "17O", "quadrupole_coupling_size_MHz": 1.81, "highest_NQR_line_MHz": 0.487}}}, "ground_state": {"method": "r²SCAN", "program": "our DFT code", "energy_above_hull_meV_per_atom": 3, "magnetic_order_without_4f_moments": "none"}, "notes_on_the_results": {"notes": ["In 10²¹ V/m², Vzz comes out as −16.1 (asymmetry 0.34) at Tb. That isn't given as a value, since the 4f electrons are frozen as a round shell, which leaves out their own gradient.", "By Löwdin's projections, B's p orbital along the axis of Vzz holds 0.55 electrons, and the two across it 0.66 each on average. These counts move charge from anions to cations, so they compare only between sites with like neighbours, and to about 0.03 electron. In our tests an imbalance of under 0.2 electron followed the gradient poorly.", "Where the asymmetry is near 1, Vzz's sign and axis say little."]}, "run_times": {"this_property": ["Our DFT code, r²SCAN single point with electric field gradients (28 atoms, 175 k-points): 12 s on 16 vCPUs (AMD EPYC).", "Our DFT code, r²SCAN single point (28 atoms, 175 k-points): 17 s on 16 vCPUs (AMD EPYC).", "Together these used 7.7 vCPU-minutes."]}}